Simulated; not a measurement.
{"formula": "Cr2Ni6Pt", "space_group": "C2/m", "property": "orbital make-up of the electronic states", "method": {"name": "r²SCAN, with Löwdin's projections of the states", "program": "our DFT code", "known_error": "In our tests on 61 crystals, our DFT code and VASP agreed within 0.05 eV on a centre and 1 point on a share nine times in ten, but another choice of orbitals often changes a share by 10 to 60% of itself, and typically moves a centre by 0.1 eV, or by 0.3 for an early metal's d and 0.7 for a metal's p."}, "notes": ["Our DFT code projects the states on free atoms' orbitals, made orthogonal by Löwdin's method, and our own script averages over energy, so counts and shares are approximate.", "A shell's centre is the mean energy of the middle 80% of its filled states, over all its element's atoms, and its marks are the means around their 10% and 90% points. Its count includes its share of the bonds, so a formally empty shell has one too.", "Energies are from the Fermi level, and states are counted down to −12 eV, or −17 for Cr 3d. A shell may have gaps between its marks, so its centre is a mean and needn't be a level. Weight in a distant band can pull a mark far out, and the centre too.", "Densities of states are of both spins, and are converged to about 5%, except beside narrow peaks and in dips. Those at the Fermi level are averaged over about 0.1 eV, so beside a steep edge they take in its tail.", "The rest of the states lies in shells that aren't named, such as most elements' outer s, or in no orbital, as between the atoms. Most metals' empty p shells aren't projected on, so their neighbours' counts and shares take in part of that weight.", "These states are calculated without spin–orbit coupling, which would split Pt 5d.", "The remaining notes are on the crystal's structure and ground state.", "r²SCAN puts the magnetic metals Cr, Fe and Co too low in energy beside many of their compounds, so one that has been made can seem unstable, most of all where that element is among its competing phases.", "r²SCAN can give a metal moments that are too large, or that the real one lacks, and can choose the wrong order."], "structure": {"cell": {"a": 8.051, "b": 3.582, "c": 7.6, "beta": 108.75}, "sites": [["Cr", "4i", 0.324, 0, 0.7667], ["Ni", "4i", 0.0026, 0, 0.3409], ["Ni", "4i", 0.3369, 0, 0.4498], ["Ni", "4i", 0.3346, 0, 0.1196], ["Pt", "2a", 0, 0, 0]], "relaxed_in": "r²SCAN", "starting_structure": "a calculated one from the Alexandria database"}, "values": {"filled_shells": {"Cr 3d": {"electrons_per_atom": 5.1, "centre_eV": -2.28, "lower_mark_eV": -4.9, "upper_mark_eV": -0.4}, "Ni 3d": {"electrons_per_atom": 8.8, "centre_eV": -1.95, "lower_mark_eV": -3.9, "upper_mark_eV": -0.5}, "Pt 5d": {"electrons_per_atom": 9.0, "centre_eV": -4.18, "lower_mark_eV": -5.7, "upper_mark_eV": -1.1}}, "states_at_the_fermi_level_per_eV_per_atom": 1.13, "mean_states_per_eV_per_atom_in_ranges_from_the_fermi_level": {"−1.5 to 0 eV": 1.92, "−0.3 to 0 eV": 1.54, "0 to 0.3 eV": 1.0, "0 to 1.5 eV": 0.62}, "shares_at_the_fermi_level_percent": {"Ni 3d": 67, "Cr 3d": 20, "Pt 5d": 6, "the rest": 7}, "states_at_the_fermi_level_per_eV_per_atom_of_its_element": {"Cr 3d": 1.0, "Ni 3d": 1.13, "Pt 5d": 0.62}}, "ground_state": {"method": "r²SCAN", "program": "our DFT code", "energy_above_hull_meV_per_atom": 79, "magnetic_order": "antiferromagnetic"}, "notes_on_the_results": {"notes": ["Within 1.5 eV of the Fermi level the density of states, per eV and atom and averaged over about 0.1 eV, is highest (2.29) at −1.35 eV. Within 1.5 eV of the Fermi level it is lowest (0.32) at +0.95 eV."]}, "run_times": {"this_property": ["Our DFT code, r²SCAN single point with density of states (18 atoms, 250 k-points, 1,458-point k-mesh for the density of states, spin-polarised): 4.7 min on 16 vCPUs (AMD EPYC)."]}}